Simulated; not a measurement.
{"material": "amorphous Al₄₇Si₃₃Hf₂₀ oxide", "nominal_atomic_percent": {"Al": 17.0, "Hf": 7.23, "O": 63.83, "Si": 11.93}, "how_its_cells_were_made": "The learned potential PET-MAD-S 1.6 cooled 6 melts of about 100 atoms (starting temperature 3600 to 4400 K) at 80 to 97 K/ps, with its pressure corrected to DFT's, to 45% of their starting temperature, and then to 300 K in a few ps. VASP, in r²SCAN+rVV10 without spin, then relaxed each glass's atoms and volume at 0 K. Springs kept the hot anions from pairing. So fast a quench leaves more disorder than a real glass has, and the composition may really crystallise or unmix.", "cell": "Number 2 of 6. One cell's values scatter about the glass's.", "atoms_in_the_cell": {"Al": 18, "Hf": 7, "O": 65, "Si": 12}, "structure": {"method": "A learned potential's quench, last relaxed in r²SCAN+rVV10 by our DFT code.", "cubic_cell_side_angstrom": 10.645, "positions_angstrom": {"Al": [[2.53, 2.26, 8.29], [8.36, 10.54, 2.7], [7.56, 8.16, 6.25], [5.4, 9.07, 7.96], [6.37, 8.04, 3.23], [5.68, 5.73, 2.02], [1.23, 7.08, 1.71], [3.34, 8.07, 10.21], [2.33, 0.89, 3.27], [1.34, 4.11, 3.42], [5.6, 3.52, 8.08], [9.63, 8.62, 3.86], [5.54, 0.95, 2.87], [5.77, 6.49, 8.7], [3.44, 9.49, 1.93], [9.79, 5.85, 2.27], [0.27, 8.2, 9.65], [6.09, 2.9, 0.64]], "Hf": [[9.59, 2.45, 1.63], [4.12, 8.71, 5.04], [1.65, 0.05, 6.09], [8.08, 4.66, 10.38], [9.82, 1.65, 4.71], [7.4, 0.29, 10.41], [6.26, 5.27, 5.39]], "O": [[2.74, 10.09, 4.45], [6.78, 0.1, 1.94], [1.21, 8.79, 6.48], [5.78, 2.21, 6.99], [8.47, 6.54, 1.26], [6.45, 7.72, 7.55], [6.08, 7.4, 1.37], [9.78, 10.38, 3.89], [7.74, 8.96, 10.59], [5.96, 5.15, 7.51], [4.1, 5.06, 2.42], [1.57, 10.39, 2.0], [6.89, 3.5, 4.98], [8.12, 1.56, 6.07], [9.98, 8.11, 8.17], [9.83, 4.09, 6.34], [5.68, 10.42, 9.07], [2.24, 5.07, 9.9], [4.75, 5.63, 9.99], [7.65, 9.83, 6.9], [1.17, 1.32, 4.57], [9.36, 5.38, 3.94], [4.66, 7.9, 9.11], [2.61, 2.85, 2.88], [9.29, 8.42, 5.6], [1.01, 5.41, 2.28], [4.18, 9.48, 6.81], [5.49, 1.29, 0.16], [0.28, 5.54, 8.35], [6.43, 3.51, 9.6], [3.87, 9.72, 0.18], [10.56, 3.04, 3.35], [9.44, 0.1, 1.23], [2.71, 5.74, 7.3], [1.96, 7.54, 9.13], [0.66, 9.81, 10.19], [3.92, 3.38, 0.52], [6.61, 4.52, 1.21], [9.1, 3.86, 8.88], [0.95, 3.0, 8.15], [5.92, 0.99, 4.58], [4.72, 8.82, 3.03], [0.18, 7.11, 0.33], [0.07, 6.49, 6.01], [4.36, 4.81, 5.44], [3.14, 7.04, 5.05], [3.12, 1.12, 9.48], [10.63, 7.61, 2.9], [7.84, 2.26, 0.56], [9.5, 4.36, 1.16], [6.2, 8.27, 5.04], [6.3, 6.23, 3.58], [8.06, 6.22, 6.02], [8.47, 1.66, 3.2], [3.88, 0.53, 2.46], [5.33, 2.66, 2.4], [3.86, 3.5, 8.59], [7.26, 6.47, 9.77], [0.55, 1.74, 0.67], [8.48, 0.74, 8.78], [10.2, 0.5, 6.6], [2.75, 1.35, 6.88], [1.8, 4.66, 4.97], [2.76, 7.86, 1.28], [8.01, 8.76, 3.1]], "Si": [[0.45, 0.12, 0.8], [6.56, 2.03, 5.62], [10.51, 7.97, 6.65], [2.94, 5.55, 5.66], [9.5, 5.52, 5.52], [3.93, 3.49, 2.17], [7.45, 7.48, 0.44], [8.64, 0.4, 7.21], [4.42, 0.39, 9.99], [3.72, 4.44, 9.95], [1.8, 5.97, 8.61], [10.39, 4.04, 7.94]]}}, "density": {"method": "The volume that VASP's r²SCAN+rVV10 gave after the learned potential's quench.", "known_error": "It was 4% from the measured density (root mean square) in 45 oxide glasses and dense films.", "g_per_cm3": 4.28}, "thermal_conductivity": {"method": "Calculated by the harmonic theory of Allen and Feldman, in r²SCAN+rVV10 without spin, by our plane-wave PAW DFT code. That relaxed the cell's atoms again at its volume, to 0.003 eV/Å, and found its force constants by perturbation theory, at 500 eV and Γ. They were interpolated to 4×4×4 wavevectors, with the long-ranged forces of the Born charges. A mode's diffusivity sums its couplings to the others by the heat flux, and we gave that sum's delta function a Gaussian's standard deviation of 1.4 meV, which is four spacings of the lower half of the modes. The modes have Bose–Einstein statistics, and the structure is frozen at every temperature. Anharmonicity, the long free paths of sound waves, any electrons' heat and a film's interfaces are left out.", "known_error": "It usually reads low, and it failed its check on films. For about 55 bulk oxide glasses at room temperature, it gave a median 0.8 of the measured value, and 0.65 to 1.1 for eight in ten. About a quarter of those were measured as diffusivities, which we multiplied by our own heat capacities. For 19 oxide and nitride films the median was 0.8 too, but that range was 0.5 to 1.6, and it predicted the changes between one laboratory's films no better than assuming none. In–Zn and In–Ga–Zn oxides read 0.45 to 0.75, and no oxide of Hf or Zr could be checked. Other temperatures are nearly unchecked, and the cold values can be much lower still, as Si₃N₄'s was at 100 K.", "at_300_k_w_per_m_k": 0.898, "along_x_y_and_z_at_300_k_w_per_m_k": [0.906, 0.884, 0.903], "by_temperature_w_per_m_k": {"100 K": 0.376, "150 K": 0.563, "200 K": 0.707, "250 K": 0.816, "300 K": 0.898, "400 K": 1.01, "500 K": 1.07, "600 K": 1.11}}, "dielectric_response": {"method": "Perturbation theory in r²SCAN+rVV10 by our DFT code, on a shifted 2×2×2 mesh, with the ions' part from the harmonic modes at Γ. One soft mode can dominate that part in a cell.", "known_error": "These weren't themselves checked against measurements. In 356 oxide cells both constants were a median 2% above those of a method in VASP, whose static constant erred by about 25% against measured oxides. That one was 1.6 to 1.8 times too high for five of nine films with much La or Zr, and only 0.4 to 0.6 of the four highest measured constants, those of Nb₂O₅, SrTa₂O₆, LaLuO₃ and a bismuth borate.", "electronic_dielectric_constant": 2.93, "static_dielectric_constant": 8.23, "mean_born_charges_e": {"Al": 2.86, "Hf": 4.34, "O": -1.87, "Si": 3.33}}, "run_times": ["r²SCAN+rVV10 relaxation, perturbation theory with a field and Allen–Feldman sums in our DFT code (102 atoms): 471 s on 16 vCPUs (AMD EPYC)."]}